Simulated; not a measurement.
{"formula": "Rb3NaMo2O8", "space_group": "P-3m1", "property": "elastic stiffness", "method": {"name": "r²SCAN, from the stresses under strains of about 1% with the atoms relaxed, at 0 K", "program": "dft", "known_error": "In our tests of r²SCAN on semiconductors and insulators without moments, the bulk modulus was typically 6% from the measured one (167 crystals), and the shear modulus 4%, mostly too high (57)."}, "notes": ["The constants are the independent ones, in Voigt's notation, with x along a and y in the plane of a and b.", "The first three moduli are a polycrystal's, as Hill's means of Reuss's and Voigt's bounds, and they give the sound speeds and the Debye temperature. The hydrostatic bulk modulus is a single crystal's, in the limit of zero pressure. The minimum conductivity is Cahill's estimate of what vibrations alone would carry in the same solid fully disordered, at high temperature, and isn't the crystal's.", "An elastically stable crystal can still have unstable vibrations.", "The remaining notes are on the crystal's structure and ground state.", "In a wide-gap oxide of Ti, V, Nb, Ta, Mo or W, the gap in r²SCAN is typically 0 to 15% below the measured edge of absorption, by our tests."], "structure": {"cell": {"a": 6.129, "c": 7.887}, "sites": [["Rb", "1a", 0, 0, 0], ["Rb", "2d", "1/3", "2/3", 0.342], ["Na", "1b", 0, 0, 0.5], ["Mo", "2d", "1/3", "2/3", 0.7769], ["O", "2d", "1/3", "2/3", 0.9994], ["O", "6i", 0.1774, 0.8226, 0.6954]], "relaxed_in": "r²SCAN", "starting_structure": "a calculated one from the Materials Project"}, "values": {"bulk_modulus_GPa": 29.3, "shear_modulus_GPa": 16.6, "young_modulus_GPa": 41.8, "poisson_ratio": 0.26, "elastically_stable": true, "elastic_constants_GPa": {"C11": 51.8, "C12": 19.3, "C13": 10.3, "C33": 83.1, "C44": 11.8, "C14": 0.9}, "density_g_per_cm3": 3.88, "hydrostatic_bulk_modulus_GPa": 29.0, "bulk_modulus_bounds_GPa": [29.0, 29.6], "shear_modulus_bounds_GPa": [15.4, 17.8], "universal_anisotropy_index": 0.81, "bulk_over_shear_modulus": 1.77, "young_moduli_along_x_y_z_GPa": [44.0, 44.0, 80.1], "linear_compressibilities_along_x_y_z_per_TPa": [12.8, 12.8, 8.87], "longitudinal_sound_speed_km_per_s": 3.64, "transverse_sound_speed_km_per_s": 2.07, "mean_sound_speed_km_per_s": 2.3, "debye_temperature_K": 259, "minimum_lattice_thermal_conductivity_W_per_m_K": 0.62}, "ground_state": {"method": "r²SCAN", "program": "dft", "energy_above_hull_meV_per_atom": 0, "magnetic_order": "none"}, "run_times": {"this_property": ["r²SCAN relaxation in a fixed cell for the elastic constants, 5 runs (14 atoms, 100 k-points): from 8 s (2 steps) to 15 s (5 steps) on 16 vCPUs (AMD EPYC), summing to 63 s."]}}